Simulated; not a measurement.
{"formula": "DyMn6Ge6", "space_group": "P6/mmm", "property": "optical response and colour of a metal", "method": {"name": "r²SCAN", "program": "our DFT code", "known_error": "In our tests on 21 metals, its reflectance near 633 nm missed the measured one by 4 percentage points in the median, but by 19 to 28 in copper, TiN and AuAl₂, and in an earlier test by 38 in VN."}, "notes": ["The spectrum is that of independent particles, without local fields or spin–orbit coupling. The free electrons' damping isn't calculated, but taken as 0.1 eV. The transitions between bands are smeared by 0.1 eV, and their lifetimes, which would smooth peaks and dips, are left out.", "A reflectance is a flat surface's at normal incidence, and the colour is that of its mirror reflection in daylight. They and ε are means over polarisations. The film is free-standing and has that mean ε, and the sunlight is AM1.5G. The sphere is far smaller than the wavelength, and a value for a range is a mean over photon energy.", "These are the figures of the magnetic order that is given, and can change much with that order. The plasma energy and colour can be far off if the moments are false. The 4f electrons of Dy are held in the core, so every transition from or to them is missing.", "The lowest plasmon is taken as the first energy at which ε₁ rises through zero with an ε₂ under 2, or under 5 if that zero is sharp. The strongest peak of energy loss can lie far higher. Over 8 eV ε₁ often grazes zero, so the plasmon can be many eV wide, and another zero could have counted. Its energy hasn't been tested against measurement.", "The remaining notes are on the crystal's structure and ground state.", "Dy is calculated as trivalent, with its 4f electrons held in the core, so their moment and levels are left out. Its PAW file is pslibrary's, regenerated with an added f projector that was set by agreement with VASP.", "r²SCAN can give a metal moments that are too large, or that the real one lacks, and can choose the wrong order."], "structure": {"cell": {"a": 5.178, "c": 8.139}, "sites": [["Dy", "1a", 0, 0, 0], ["Mn", "6i", 0.5, 0, 0.2515], ["Ge", "2c", "1/3", "2/3", 0], ["Ge", "2d", "1/3", "2/3", 0.5], ["Ge", "2e", 0, 0, 0.3444]], "relaxed_in": "r²SCAN", "starting_structure": "a measured one from the Crystallography Open Database"}, "values": {"unscreened_plasma_energy_of_free_electrons_eV": 2.06, "least_unscreened_plasma_energy_over_polarisations_eV": 1.35, "polarisation_of_plasmon_and_onset": "across c", "lowest_plasmon_eV": 19.04, "interband_onset_eV": null, "reflectance_percent": {"450 nm": 46, "550 nm": 48, "633 nm": 55, "650 nm": 55}, "permittivity_at_633_nm": {"ε1": 3.9, "ε2": 25}, "interband_ε2": {"0.5 eV": 54, "0.75 eV": 31, "1 eV": 34, "1.25 eV": 31, "1.5 eV": 28, "2 eV": 24, "3 eV": 18, "5 eV": 13}, "colour_CIELAB": {"L*": 76, "a*": 5, "b*": 4, "C*": 6}, "sunlight_absorbed_by_an_opaque_piece_percent": 47, "daylight_through_a_10_nm_film_percent": 24, "width_of_hyperbolic_range_eV": 0.0, "absorption_of_a_small_sphere_in_water_um2_per_um3": {"400 to 700 nm": 12, "700 to 1350 nm": 4.0}, "mean_interband_ε2_from_800_to_2500_nm": 34}, "ground_state": {"method": "r²SCAN", "program": "our DFT code", "energy_above_hull_meV_per_atom": 30, "magnetic_order_without_4f_moments": "antiferromagnetic"}, "notes_on_the_results": {"notes": ["The free electrons' plasma energy is 2.06 eV (2.3 across c and 1.3 along c). The plasmon is given for light polarised across c, where the crystal conducts best. That polarisation's ε₁ first rises through zero at 0.39 eV, but with an ε₂ of 44 that is too damped to count as a plasmon. The lowest zero that is sharp, or has little loss, is the plasmon at 19.04 eV.", "For light polarised across c, the ε₂ of the transitions between bands is already over 1 at 0.3 eV, the lowest energy that is looked at, so no onset is given. A clear window, in which it stays under 1 just above the plasmon, is looked for only where the plasmon lies under 5 eV.", "At 633 nm, by axis, ε is 5.9 + 28i across c and −0.11 + 21i along c.", "The absorption of a small sphere of it in water has no strong, clear peak between 0.5 and 5 eV, but rises to 39 μm² per μm³ by 5 eV. The sphere's plasmon needs ε₁ near −3.5 and a small ε₂.", "From 1.42 eV to 1.83 eV, ε₁ is negative for one polarisation and positive for another, and that is the widest of several such stretches. But to count as hyperbolic it has to be larger in size than ε₂ in both, and no such range is 0.05 eV wide. Within that stretch it comes nearest at 1.64 eV, where ε is 12 + 22i across c and −5.4 + 27i along c."]}, "run_times": {"this_property": ["Our DFT code, r²SCAN single point with independent-particle optics (26 atoms, 300 k-points, 186 empty bands, spin-polarised): 5.0 h on 16 vCPUs (AMD EPYC)."]}}